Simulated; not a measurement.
{"formula": "Nb4SnSiC2", "space_group": "P-6m2", "property": "plasma frequency and Fermi velocity", "method": {"name": "r²SCAN", "program": "The DFT code and BoltzTraP2 26.3.1", "known_error": "In our tests on 28 metals, its plasma frequencies missed the measured ones by 13% in the median and were mostly too high, most of all in the magnets Fe and FeSn, at 1.7 and 2.6 times the measured."}, "notes": ["BoltzTraP2 interpolated the bands from 320 irreducible k-points. The sums over the Fermi surface are at 300 K, without spin–orbit coupling. The plasma frequency is Drude's, unscreened. All electrons are taken to have one mean free path λ, which isn't calculated. Correlations that make electrons heavier are left out.", "The remaining notes are on the crystal's structure and ground state.", "r²SCAN puts grey tin, the reference for Sn, about 0.1 eV per atom too far below white tin, the metal (against the real difference in Mehl et al., arXiv:2010.07168). So a metal's formation energy can be about 0.1 eV too high for each Sn atom, as our fit to measured intermetallics also finds, with a wide scatter. That changes its energy above the hull only where elemental Sn is a competing phase."], "values": {"plasma_frequency_eV": 4.27, "rms_fermi_velocity_1e5_m_per_s": 4.51, "resistivity_times_mean_free_path_1e-16_ohm_m2": 14.8, "lowest_plasma_frequency_eV": 2.63, "highest_plasma_frequency_eV": 4.89, "resistivity_times_mean_free_path_along_best_axis_1e-16_ohm_m2": 11.3, "resistivity_times_mean_free_path_along_worst_axis_1e-16_ohm_m2": 37.8}, "structure": {"cell": {"a": 3.245, "c": 13.069}, "sites": [["Nb", "2g", 0, 0, 0.3564], ["Nb", "2h", "1/3", "2/3", 0.1771], ["Sn", "1a", 0, 0, 0], ["Si", "1d", "1/3", "2/3", 0.5], ["C", "2i", "2/3", "1/3", 0.2648]], "relaxed_in": "r²SCAN", "starting_structure": "a calculated one from the Open Quantum Materials Database"}, "ground_state": {"method": "r²SCAN", "program": "dft", "energy_above_hull_meV_per_atom": 85, "magnetic_order": "none"}, "notes_on_the_results": {"notes": ["The plasma frequency is 4.89 eV in the ab plane and 2.63 along c, with a root mean square of 4.27. On their own k-mesh, these sums have 0.51 states per eV and atom at the Fermi level.", "The resistivity times λ is 11.3 × 10⁻¹⁶ Ω m² in the ab plane and 37.8 along c, with a harmonic mean of 14.8."]}, "run_times": {"this_property": ["r²SCAN single point with band energies, 2 runs (8 atoms, 432 k-points): 14 s (bands at 72 k-points) and 19 s (bands at 132 k-points) on 4 vCPUs.", "r²SCAN single point with band energies, 3 runs (8 atoms, 432 k-points, bands at 320 k-points): 7 to 20 s each on 16 vCPUs, summing to 46 s.", "BoltzTraP2, band interpolation and Boltzmann transport, 3 runs (8 atoms, 5 bands): from 6 s (132 irreducible k-points) to 8 s (320 irreducible k-points) on 4 vCPUs (Intel Xeon), summing to 22 s.", "Together these used 16 vCPU-minutes."]}}